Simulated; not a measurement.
{"guest": "O", "face": "IrSi(011)", "about": "O on the face and between the atoms under it. That bears on whether it gathers at the face of a growing film of IrSi, or is buried in it. The face was cut from the crystal with a = 5.56, b = 3.29, c = 6.27 Å, with Si outermost.", "coverage": "8 O atoms in the cell, or 10.2 on each nm². One goes under the face while the others stay on their sites.", "method": "Plane-wave PAW DFT in VASP 6.6.1, with its usual datasets at 450 eV. rev-vdW-DF2 made the structures, from the proposals of the learned potential PET-MAD. RPBE, BEEF-vdW and r²SCAN+rVV10 are single points on those, with all lengths scaled to each one's own lattice. The face is an ideal one, in a small cell with no other defect, and energies are electronic unless they say otherwise. The slab is Ir32Si32, 10.3 Å thick with its lowest 20 atoms held, in a cell of 0.79 nm² by 24.1 Å. Its k-mesh is 3×3 for structures and 4×4 shifted for energies, which are extrapolated from a Gaussian smearing of 0.2 eV, and have a dipole correction. The slab's runs have no spin, and each state was tested for a magnet from one start in rev-vdW-DF2. Against rev-vdW-DF2's, lengths are +0.6% in RPBE, +0.3% in BEEF-vdW, -0.5% in r²SCAN+rVV10. A depth is measured from the surface that a ball of radius 4 Å traces as it rolls over the film's nuclei. An atom is on the face where that is negative, shallow down to 2.15 Å, and deep from there to 4.3 Å.", "search": "PET-MAD relaxed 64 layers on the lone atom's sites, and DFT 2 of them. The layer is the lowest whose atoms all stay apart and on the face. It was then lowered by 4 moves of a single atom each to a better site on the face. The atom that goes under is PET-MAD's most weakly bound, among those whose removal moves no other by over 0.9 Å, if there are any. PET-MAD relaxed 480 starts of that atom, on the face and under it, and found 127 minima that leave the other atoms on their sites. DFT relaxed the lowest few of each zone. A zone's state is the lowest that ended there. Any structure in which whole planes of the film had slid was set aside, even if lower, since these values are for the unfaulted film. PET-MAD then tried 96 bands between near minima, and 48 pushes of the atom. A top is the highest saddle that DFT converged on the lowest route that was found between two states, and was followed down on both sides. A route may begin at any site on the face whose depth is less than −0.8 Å, since moves along the face are taken to be easier. A lower state or route may exist, and a hop this near the face needn't have the bulk's barrier. Last, as a test, each buried state with a film atom over 0.6 Å off its clean site was shaken at random, by about 0.08 Å an atom, and relaxed again. One such shake can miss an unstable state.", "known_errors": ["Our check against measurements, mostly quoted ones, had only lone atoms in pure metals, with no halogen and only two on a lattice site. It added the interstitials' zero-point energies. For the deepest H's energy against the enthalpy of solution in the bulk, in 14 cases (H), rev-vdW-DF2 was off by a mean 0.11 eV (24% of their mean size), and by 21% in the changes between them, which met our mark. The first figure is 42% in RPBE, 52% in BEEF-vdW and 23% in r²SCAN+rVV10. For the face's state against the deepest, beside the enthalpy of segregation, in 15 cases (C, S, Si and H), rev-vdW-DF2 was off by a mean 0.29 eV (23% of their mean size), and by 56% in the changes between them, which missed our mark. The first figure is 25% in RPBE, 25% in BEEF-vdW and 30% in r²SCAN+rVV10. Those on a lattice site were off by 0.70 eV (50%) and 0.75 eV (79%), against measurements that we had marked beforehand as weak.", "For the barriers against measured ones, most of which are of diffusion in the bulk and were set beside the inner hop's, in 15 cases (C, H, N and O), rev-vdW-DF2 was off by a mean 0.24 eV (18% of their mean size), and by 34% in the changes between them, which missed our mark. The first figure is 17% in RPBE, 19% in BEEF-vdW and 19% in r²SCAN+rVV10.", "In random samples, the differences between a case's states and tops moved by a mean 0.01 eV (1% of their mean size) and at most 0.10 eV, in 174 cases, with two more k-points each way in rev-vdW-DF2. Lone atoms' formation energies then moved by a mean 0.01 eV (1% of their mean size) and at most 0.14 eV, in 171 cases. The Bader charges' grid wasn't tested.", "Our DFT code, a second code with its own datasets, differed on the energies between states and tops by a mean 0.02 eV (1% of their mean size) and at most 0.14 eV, in 122 cases, and in r²SCAN+rVV10 by a mean 0.02 eV (1% of their mean size) and at most 0.15 eV, in 122 cases. It didn't repeat the formation energies.", "On lattice sites, a larger slab moved those differences in rev-vdW-DF2 by a mean 0.11 eV (13% of their mean size) and at most 0.53 eV, in 18 cases, and the formation energies by a mean 0.09 eV (5% of their mean size) and at most 0.59 eV, in 20 cases.", "Between the atoms, a larger slab moved those differences in rev-vdW-DF2 by a mean 0.08 eV (4% of their mean size) and at most 0.37 eV, in 9 cases, and the formation energies by a mean 0.05 eV (4% of their mean size) and at most 0.20 eV, in 9 cases.", "With three times the starts, on the same potential, 1 of 119 states and 1 of 15 tops were new or over 0.05 eV lower."], "barriers": {"rates": "By transition-state theory for one atom, at kT/h over the highest in free energy of the top and the two states, with no tunnelling or count of equivalent paths. Only that atom vibrates, harmonically and as in rev-vdW-DF2, with modes under 50 cm⁻¹ raised to that. At a top it has the two modes across its own motion.", "°C": [200, 300, 400], "from the face to the shallow state": {"route": "PET-MAD's route has 6 saddles, of which DFT tried the highest 3. DFT tried the tops of 2 routes.", "inward": {"rev-vdW-DF2_zero_point_change_to_the_top_eV": -0.03, "rev-vdW-DF2_prefactor_at_300_°C_per_s": "7.0e+12"}, "outward": {"no_single_barrier_or_rate": "In rev-vdW-DF2 on the structures' mesh, the route passes a minimum 0.61 eV under this state, at a depth of 0.6 Å, from which it has to climb 2.18 eV. That minimum would hold the atom, and the top's height wouldn't give the time that this way takes.", "top_over_this_state_eV": {"rev-vdW-DF2": 1.54, "RPBE": 1.48, "BEEF-vdW": 1.56, "r²SCAN+rVV10": 1.78, "range": "0.30 eV, 19% of their mean size"}}, "top_in_rev-vdW-DF2": {"depth_Å": -1.23, "height_over_the_clean_face's_outermost_atoms_Å": 1.4, "nearest_neighbours_Å": {"Si": [1.68]}, "nearest_other_guest_Å": 2.43, "bader_charge_e": -1.32, "largest_move_of_a_film_atom_Å": 3.46, "strain_energy_of_the_film_without_its_guests_on_the_structures_mesh_eV": 12.49, "wavenumbers_cm-1": "397 662", "it_and_its_neighbours_Å": "O 0.00 0.00 1.40; Si 0.74 -1.50 1.52; O 1.77 2.05 2.10; O -3.34 -1.19 0.19; O -0.31 2.73 0.72; O 3.61 0.59 1.04; O 1.99 -0.88 2.49; O -1.53 -4.52 1.07; O 0.17 -2.93 2.13"}, "minima_on_its_two_sides_in_rev-vdW-DF2": {"outer": {"is": "with one of the film's atoms moved by over 1.5 Å", "depth_Å": -1.26, "eV_against_the_top_on_the_structures_mesh": -1.98}, "inner": {"is": "with one of the film's atoms moved by over 1.5 Å", "depth_Å": -1.11, "eV_against_the_top_on_the_structures_mesh": -0.39}}}, "from the shallow state to the deep state": "None is given, as the deep state fell when shaken."}, "doubts": ["Some of these results are doubtful; see the notes after them."], "notes_on_the_results": {"doubts": ["The layer has rebuilt the face, with one of the film's atoms 3.0 Å off its clean site. The film's sites are counted from that form, and other such forms may be lower.", "The shallow state has a whole plane of the film shifted sideways by 0.6 Å, so its energy may depend on the slab's size.", "The top before the shallow state has a whole plane of the film shifted sideways by 0.7 Å, so its energy may depend on the slab's size."]}, "run_times": ["rev-vdW-DF2 single points on a crystal at several volumes in VASP (8 atoms): 931 s on 16 vCPUs (AMD EPYC).", "RPBE single points on a crystal at several volumes in VASP (8 atoms): 225 s on 16 vCPUs (AMD EPYC).", "BEEF-vdW single points on a crystal at several volumes in VASP (8 atoms): 875 s on 16 vCPUs (AMD EPYC).", "r²SCAN+rVV10 single points on a crystal at several volumes in VASP (8 atoms): 589 s on 16 vCPUs (AMD EPYC).", "a search with the learned potential PET-MAD, 16 runs (64 to 72 atoms): 40 to 8,035 s each on 16 vCPUs (AMD EPYC, Intel Xeon).", "rev-vdW-DF2 relaxation of a slab in VASP, with the learned potential PET-MAD choosing the steps, 26 runs (64 to 72 atoms): 582 to 2,534 s each on 16 vCPUs (AMD EPYC, Intel Xeon).", "rev-vdW-DF2 single point on a slab in VASP, with Bader's charges by critic2, 8 runs (64 to 72 atoms): 481 to 773 s each on 16 vCPUs (AMD EPYC, Intel Xeon).", "RPBE, BEEF-vdW and r²SCAN+rVV10 single points on a slab in VASP, 5 runs (64 to 72 atoms): 1,729 to 3,381 s each on 16 vCPUs (AMD EPYC).", "rev-vdW-DF2 test for spin in VASP (64 atoms): 1,241 s on 16 vCPUs (AMD EPYC).", "rev-vdW-DF2 test for spin, force constants of a guest, and single point without it in VASP, 4 runs (72 atoms): 2,123 to 2,431 s each on 16 vCPUs (AMD EPYC).", "rev-vdW-DF2 search for a saddle in VASP, with the learned potential PET-MAD choosing the steps, 4 runs (72 atoms): 1,269 to 2,938 s each on 16 vCPUs (AMD EPYC, Intel Xeon).", "rev-vdW-DF2 relaxations from a saddle's two sides in VASP, with the learned potential PET-MAD choosing the steps (72 atoms): 4,856 s on 16 vCPUs (AMD EPYC).", "rev-vdW-DF2 band between two minima in VASP, with the learned potential PET-MAD choosing the steps (72 atoms): 24,032 s on 32 vCPUs (AMD EPYC).", "rev-vdW-DF2 relaxation of a molecule, and its single points in four functionals, in VASP, 2 runs (2 to 3 atoms): 132 to 209 s each on 16 vCPUs (AMD EPYC)."]}